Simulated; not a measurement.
{"formula": "Rb2AgVS4", "space_group": "Fddd", "property": "relaxed structure and ground state", "method": {"name": "LDA", "program": "dft", "in_general": "The crystal is relaxed with density functional theory in a plane-wave PAW code, using LDA, the local density approximation, with spin. DFT starts from a learned potential's guess (PET-MAD or PET-OMat) where that lies near the starting structure, and from the starting structure too where the guess goes far. A few collinear magnetic orders are tried wherever a moment survives, and the relaxation keeps the starting symmetry unless such an order lowers it. All this is at 0 K, for perfectly ordered crystals, without zero-point energy, spin–orbit coupling, a Hubbard U or long-range dispersion forces.", "caveats": ["Its PAW files were made for PBE, and in tests two programs' LDA formation energies typically differed by 0.01 eV per atom, and by 0.02 in oxides."]}, "structure": {"origin_choice": 2, "cell": {"a": 5.616, "b": 12.959, "c": 22.298}, "sites": [["Rb", "16g", 0.125, 0.125, 0.4438], ["Ag", "8a", 0.125, 0.125, 0.125], ["V", "8b", 0.125, 0.125, 0.625], ["S", "32h", 0.0839, 0.2755, 0.9319]], "relaxed_in": "LDA", "starting_structure": "a measured one from the Crystallography Open Database", "before_relaxation": {"space_group": "Fddd", "origin_choice": 2, "cell": {"a": 5.82, "b": 13.359, "c": 23.184}, "sites": [["Rb", "16g", 0.125, 0.125, 0.4451], ["Ag", "8a", 0.125, 0.125, 0.125], ["V", "8b", 0.125, 0.125, 0.625], ["S", "32h", 0.0785, 0.2775, 0.9302]]}}, "values": {"volume_Å3_per_atom": 25.36, "density_g_per_cm3": 3.75, "formation_energy_eV_per_atom": -0.992, "band_gap_eV": 1.28, "least_direct_gap_eV": 1.44, "magnetic_order": "none"}, "measured": ["Measured at an unlisted temperature: a = 5.820 Å, b = 13.359 Å and c = 23.184 Å (Bensch and Dürichen, Chemische Berichte, 1996; COD 1509519). The relaxed volume is 10.0% smaller. In the measured cell, the relaxed fractional coordinates put every atom within 0.06 Å of its measured place."], "notes_on_the_results": {"notes": ["Relaxed Rb₂AgVS₄: space group Fddd, 16 atoms in the primitive cell, 25.36 Å³ per atom, 3.75 g/cm³", "Neighbours: Rb has 8 S at 3.24 to 3.62 Å. Ag has 4 S at 2.44 Å and 2 V at 2.81 Å [AgS₄ tetrahedron, angles 96 to 117°]. V has 4 S at 2.16 Å and 2 Ag at 2.81 Å [VS₄ tetrahedron, angles 107 to 114°]. S has 1 V at 2.16 Å, 1 Ag at 2.44 Å (V–S–Ag 75°) and 4 Rb at 3.24 to 3.62 Å. The shortest Rb–Ag distance is 3.85 Å and Rb–V 3.85 Å.", "Formation energy: −0.992 eV per atom, from bcc Rb (space group Im-3m), fcc Ag (space group Fm-3m), bcc V (space group Im-3m) and orthorhombic S₈ (space group Fddd).", "Magnetism: no moments survive from a start with parallel spins.", "Band gap (LDA): 1.28 eV, indirect, from a point near k = (0.49, 0, 0.02) to Γ. The least direct gap is 1.44 eV, at a point near k = (0.49, 0, 0). Here k is in the reciprocal axes of the conventional cell."]}, "run_times": {"this_calculation": ["LDA single point, 2 runs (16 atoms): 14 s (20 k-points, spin-polarised) and 18 s (160 k-points) on 4 vCPUs (AMD EPYC).", "LDA relaxation (16 atoms, 20 k-points, 7 steps): 13 s on 4 vCPUs (AMD EPYC).", "LDA single point with band energies, 3 runs (16 atoms, 20 k-points): from 10 s (bands at 23 k-points) to 23 s (bands at 22 k-points) on 4 vCPUs (AMD EPYC), summing to 55 s.", "Together these used 6.7 vCPU-minutes."]}}